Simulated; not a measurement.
{"formula": "Na4TlF5", "space_group": "C2/m", "property": "spin–orbit splittings at the band edges", "method": {"name": "r²SCAN with spin–orbit coupling", "program": "dft", "known_error": "In our tests on 11 semiconductors with no atom heavier than tellurium, r²SCAN's split-off energies were typically 5% under the measured ones (in Carrier and Wei, arXiv:cond-mat/0403409), while its gaps are usually too narrow, and its spin splittings have had only one test against measurement (Sakano et al., arXiv:1205.3005)."}, "notes": ["The bands, and so the gap, were made self-consistent with spin–orbit coupling, with no atom moved.", "The crystal has an inversion, which with time reversal keeps every level twofold, so no band's spins are split.", "Coordinates of k are in the reciprocal axes of the conventional cell.", "The remaining notes are on the crystal's structure and ground state.", "Without spin–orbit coupling, the gap in r²SCAN of a halide of Tl or Pb is typically about 10% too narrow.", "With spin–orbit coupling a gap in r²SCAN is usually too narrow, so it needn't be nearer the real one than the gap without."], "values": {"r²SCAN_gap_without_the_coupling_eV": 3.47, "r²SCAN_gap_with_the_coupling_eV": 3.25, "valence_top_at": "zone-boundary point k = (0.5, 0.5, −0.5)", "conduction_bottom_at": "zone-boundary point k = (0.5, 0.5, −0.5)", "valence_spin_splitting_meV": 0, "valence_spin_splitting_coefficient_α_eV_Å": 0, "conduction_spin_splitting_meV": 0, "conduction_spin_splitting_coefficient_α_eV_Å": 0}, "structure": {"cell": {"a": 11.141, "b": 3.347, "c": 8.666, "beta": 118.48}, "sites": [["Na", "4i", 0.1927, 0, 0.7692], ["Na", "4i", 0.402, 0, 0.5937], ["Tl", "2a", 0, 0, 0], ["F", "2c", 0, 0, 0.5], ["F", "4i", 0.2092, 0, 0.3261], ["F", "4i", 0.3919, 0, 0.1428]], "relaxed_in": "r²SCAN", "starting_structure": "a calculated one from the Alexandria database"}, "ground_state": {"method": "r²SCAN", "program": "dft", "energy_above_hull_meV_per_atom": 61, "magnetic_order": "none"}, "notes_on_the_results": {"notes": ["Without the coupling, neither edge is a threefold level that lies clear of the other bands, so no split-off energy is given."]}, "run_times": {"this_property": ["r²SCAN+SOC single point with band energies (10 atoms, 81 k-points, with a search for the band edges over many further k-points): 8 s on 16 vCPUs (Intel Xeon)."]}}